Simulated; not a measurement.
{"formula": "Tl3AsSe3", "space_group": "R3m", "property": "the elastic constants, and the bulk, shear and Young's moduli", "method": {"name": "small strains, starting from the crystal as relaxed in rVV10", "program": "VASP 6.6.1", "run_in": "rVV10", "as_run": ["VASP strained the relaxed crystal, in rVV10."], "in_general": "The cell is strained slightly along each independent direction, its atoms are relaxed, and the elastic constants are read from the stresses, in the ground state's own method and magnetic order. The moduli are Hill's means for a dense polycrystal at 0 K. They say how a perfect crystal gives at first, and nothing of when it yields or breaks. Our DFT code, VASP or ABINIT gives the forces and stresses, and our own scripts fit the constants to them. Outside our DFT code they also relax the atoms, and they correct VASP's stress for its cutoff."}, "notes": ["VASP strained the relaxed crystal, in rVV10."], "structure": {"cell": {"a": 10.09, "c": 7.21}, "sites": [["Tl", "9b", 0.1282, 0.8718, 0], ["As", "3a", 0, 0, 0.5952], ["Se", "9b", 0.1264, 0.8736, 0.4451]], "relaxed_in": "rVV10", "starting_structure": "a calculated one from the Materials Project"}, "values": {"bulk_modulus_in_GPa": 24, "shear_modulus_in_GPa": 6, "Young's_modulus_in_GPa": 17}, "notes_on_the_results": {"notes": ["Elastic constants in GPa (atoms relaxed under strains of about 1%, x along a and y in the plane of a and b): C₁₁ = 31.4, C₁₂ = 19.3, C₁₃ = 21.3, C₃₃ = 33.4, C₄₄ = 6.9, C₁₄ = 1.0.", "A polycrystal, by Hill's mean: bulk modulus 24.4 GPa, shear modulus 6.2 GPa, Young's modulus 17.0 GPa, Poisson's ratio 0.38."]}, "run_times": {"this_calculation": ["The learned potential PET-OMat, finite-difference Hessian to precondition DFT's relaxation, 5 runs (7 atoms): 7 to 9 s each on 4 vCPUs (AMD EPYC), summing to 41 s.", "VASP, rVV10 relaxation in a fixed cell for the elastic constants, 5 runs (7 atoms, 224 k-points): from 2.1 min (2 steps) to 11 min (5 steps) on 16 vCPUs, summing to 34 min.", "VASP, rVV10 single point for the elastic constants (7 atoms, 224 k-points): 50 s on 16 vCPUs (AMD EPYC).", "Together these used 9.4 vCPU-hours."]}}